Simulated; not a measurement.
{"formula": "GaAl4P5", "space_group": "Imm2", "property": "piezoelectric response", "method": {"name": "r²SCAN, from the Berry phases and stresses of strained cells, the Born charges and the vibrations at Γ, at 0 K", "program": "dft", "known_error": "In our tests of r²SCAN on three crystals like wurtzite, d₃₃ was 2 to 20% from the measured one, and a soft crystal's coefficients, or those whose electrons' and atoms' parts largely cancel, can be much further off."}, "notes": ["The coefficients are the independent ones of one domain, in Voigt's notation, with x along a and y in the plane of a and b. e is for a held strain, and d for a free crystal.", "The remaining notes are on the crystal's structure and ground state.", "The gap in r²SCAN is typically 20 to 30% too narrow, by our tests."], "caution": "Some of these results are doubtful; see the notes after them.", "structure": {"cell": {"a": 3.872, "b": 19.351, "c": 5.47}, "sites": [["Ga", "2a", 0, 0, 0], ["Al", "4d", 0, 0.1998, 0.0001], ["Al", "4d", 0, 0.4002, 0], ["P", "2b", 0, 0.5, 0.7496], ["P", "4d", 0, 0.0998, 0.7497], ["P", "4d", 0, 0.3, 0.7501]], "relaxed_in": "r²SCAN", "starting_structure": "a guess, made by putting other elements into another crystal's structure, and relaxing or resizing it with learned potentials"}, "values": {"largest_longitudinal_e_C_per_m2": 0.03, "largest_longitudinal_d_pC_per_N": 0.2, "largest_shear_d_pC_per_N": 0.4, "size_of_hydrostatic_d_pC_per_N": 0.0, "largest_longitudinal_g_mV_m_per_N": 2.4, "largest_thickness_coupling_k2_percent": 0.0, "largest_shear_thickness_coupling_k2_percent": 0.0, "largest_clamped_film_e31f_C_per_m2": 0.02, "largest_harvesting_figure_GPa": 0.0, "e_C_per_m2": {"e15": -0.02, "e24": 0.02, "e31": -0.02, "e32": 0.02, "e33": 0.0}, "d_pC_per_N": {"d15": -0.4, "d24": 0.3, "d31": -0.2, "d32": 0.2, "d33": 0.0}, "elastic_constants_GPa": {"C11": 170, "C12": 34.4, "C13": 66.1, "C22": 170, "C23": 66.2, "C33": 138, "C44": 67.7, "C55": 67.7, "C66": 36.2}}, "ground_state": {"method": "r²SCAN", "program": "dft", "energy_above_hull_meV_per_atom": 2, "magnetic_order": "none"}, "notes_on_the_results": {"notes": ["The longitudinal e is largest in size along (x, y, z) = (0.81, 0.00, 0.59), at −0.03 C/m². Of that, −0.81 comes from the electrons with the atoms held, and +0.78 from the atoms' shifts, to which the vibration at 439 cm⁻¹ (53% Al and 47% P, by kinetic energy) gives +0.45.", "A plate's most nearly longitudinal thickness vibration has a coupling k² of under 0.1%, however the plate is cut. A shear thickness vibration's k² is under 0.1% in any cut.", "In a film that its substrate holds in the plane, the transverse coefficient e₃₁,f, which is the charge on its faces for a stretch in the plane, is up to 0.02 C/m² in size, with the film's normal along c. The harvesting figure e₃₁,f²/ε is under 0.1 GPa.", "In size, the largest longitudinal d is 0.2 pC/N, along (x, y, z) = (0.81, 0.00, 0.59). The largest voltage coefficient g of a plate with electrodes on its faces, which is d over the free crystal's permittivity, both along its normal, is 2.4 mV m/N, along (x, y, z) = (0.81, 0.00, 0.59). The largest shear coefficient of any cut is 0.4 pC/N in size, with the field along a, and the shear in a plane that contains the field. The hydrostatic coefficient, which is the polarisation that an equal pressure on all sides gives, is 0.0 pC/N in size. For a field along the polar axis, in whichever sense gives the larger result, the least of the three principal strain coefficients is −0.2 pC/N. That is no further from zero than its error of 0.8 pC/N, so its sign isn't settled.", "No total e here reaches 0.1 C/m², and two programs' values can differ by 0.02 C/m², so e and the figures that follow from it are rough."]}, "run_times": {"this_property": ["r²SCAN DFPT Γ-point phonons, permittivity and Born charges with their ground state (10 atoms, 80 k-points, 320-point k-mesh for the field's response in a reduced basis): 7.6 min on 16 vCPUs (AMD EPYC).", "r²SCAN single point with Berry-phase polarisation, 7 runs (10 atoms, 9×9×9 k-mesh): 12 to 44 s each on 16 vCPUs (AMD EPYC), summing to 2.3 min.", "Together these used 2.6 vCPU-hours."]}}